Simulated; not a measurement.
{"formula": "Ag4SeS", "space_group": "I4_1md", "property": "orbital make-up of the electronic states", "method": {"name": "r²SCAN+rVV10, with Löwdin's projections of the states", "program": "our DFT code", "known_error": "In our tests on 61 crystals, our DFT code and VASP agreed within 0.05 eV on a centre and 1 point on a share nine times in ten, but another choice of orbitals often changes a share by 10 to 60% of itself, and typically moves a centre by 0.1 eV, or by 0.3 for an early metal's d and 0.7 for a metal's p."}, "notes": ["Our DFT code projects the states on free atoms' orbitals, made orthogonal by Löwdin's method, and our own script averages over energy, so counts and shares are approximate.", "A shell's centre is the mean energy of the middle 80% of its filled states, over all its element's atoms, and its marks are the means around their 10% and 90% points. Its count includes its share of the bonds, so a formally empty shell has one too.", "Energies are from the valence-band top, and states are counted down to −12 eV, or −17 for Se 4p and S 3p. A shell may have gaps between its marks, so its centre is a mean and needn't be a level. Weight in a distant band can pull a mark far out, and the centre too.", "The shares of the highest filled and the lowest empty state are means over any states that are degenerate with them. Those within 0.3 eV can differ, since a flatter band nearby can outweigh that state.", "These states are calculated without spin–orbit coupling, which would split Se 4p.", "The remaining notes are on the crystal's structure and ground state.", "r²SCAN+rVV10 puts Cu's and Ag's filled d levels too high, so such a compound's gap is typically 0.6 to 1.1 eV too narrow, and can close."], "caution": "Some of these results are doubtful; see the notes after them.", "structure": {"cell": {"a": 5.972, "c": 15.477}, "sites": [["Ag", "8b", 0, 0.2519, 0], ["Ag", "8b", 0, 0.2479, 0.4261], ["Se", "4a", 0, 0, 0.8753], ["S", "4a", 0, 0, 0.3009]], "relaxed_in": "r²SCAN+rVV10", "starting_structure": "a calculated one from the Alexandria database"}, "values": {"filled_shells": {"Ag 4d": {"electrons_per_atom": 9.8, "centre_eV": -4.02, "lower_mark_eV": -5.2, "upper_mark_eV": -2.7}, "Se 4p": {"electrons_per_atom": 4.9, "centre_eV": -3.27, "lower_mark_eV": -6.3, "upper_mark_eV": -0.8}, "S 3p": {"electrons_per_atom": 4.9, "centre_eV": -3.12, "lower_mark_eV": -5.9, "upper_mark_eV": -0.8}}, "shares_within_0.3_eV_of_the_valence_band_top_percent": {"S 3p": 31, "Ag 4d": 30, "Se 4p": 29, "the rest": 9}, "shares_within_0.3_eV_of_the_conduction_band_bottom_percent": {"Ag 4d": 17, "Se 4p": 3, "S 3p": 3, "the rest": 77}, "shares_of_the_highest_filled_state_percent": {"Ag 4d": 32, "S 3p": 31, "Se 4p": 31, "the rest": 6}, "shares_of_the_lowest_empty_state_percent": {"Ag 4d": 19, "the rest": 81}}, "ground_state": {"method": "r²SCAN+rVV10", "program": "our DFT code", "energy_above_hull_meV_per_atom": 125, "magnetic_order": "none"}, "notes_on_the_results": {"notes": ["The rest of the states lies in shells that aren't named, such as most elements' outer s, or in no orbital, as between the atoms. At the conduction-band bottom it is so large that the named shells are a poor description. Most metals' empty p shells aren't projected on, so their neighbours' counts and shares take in part of that weight.", "The remaining notes are on the crystal's structure and ground state.", "The crystal's relaxation moved far from the starting structure.", "Another structure of this formula, one from OQMD in space group P2, lies 88 meV per atom below the crystal."]}, "run_times": {"this_property": ["Our DFT code, r²SCAN+rVV10 single point with density of states (12 atoms, 6×6×6 k-mesh, 10×10×10 k-mesh for the density of states): 44 s on 16 vCPUs (AMD EPYC)."]}}